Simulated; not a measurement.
{"material": "amorphous Zr₅₃B₂₅Nb₂₂", "nominal_atomic_percent": {"B": 25.0, "Nb": 22.0, "Zr": 53.0}, "how_its_cells_were_made": "The learned potential PET-MAD-S 1.6 cooled 6 melts of about 100 atoms (starting temperature 4000 to 4200 K) at 110 to 120 K/ps, with its pressure corrected to DFT's, to 45% of their starting temperature, and then to 300 K in a few ps. VASP, in r²SCAN at one k-point, without spin, then relaxed each glass's atoms and volume at 0 K. So fast a quench leaves more disorder than a real glass has, and the composition may really crystallise or unmix.", "cell": "Number 2 of 6. One cell's values scatter about the glass's.", "atoms_in_the_cell": {"B": 26, "Nb": 22, "Zr": 54}, "structure": {"method": "A learned potential's quench, relaxed in r²SCAN by VASP.", "cubic_cell_side_angstrom": 12.203, "positions_angstrom": {"B": [[6.22, 5.82, 9.71], [9.36, 5.96, 9.76], [3.96, 0.21, 7.33], [11.74, 7.71, 1.43], [7.58, 6.75, 7.27], [0.66, 6.48, 1.97], [10.78, 6.88, 10.23], [10.99, 2.58, 7.39], [3.97, 0.66, 2.18], [8.62, 8.77, 0.57], [9.22, 11.96, 9.36], [7.5, 2.85, 8.63], [5.53, 12.1, 2.69], [10.81, 6.13, 8.65], [7.28, 5.51, 0.47], [0.09, 10.73, 0.5], [11.93, 0.2, 0.88], [7.75, 6.24, 8.96], [8.25, 1.89, 3.49], [0.33, 2.24, 6.68], [5.28, 10.79, 3.98], [9.18, 1.51, 4.83], [8.24, 2.47, 12.03], [4.4, 4.04, 1.85], [2.52, 0.13, 3.02], [11.79, 9.44, 1.6]], "Nb": [[6.24, 3.22, 0.44], [7.77, 0.87, 1.51], [7.77, 7.29, 11.06], [11.15, 0.54, 5.8], [0.3, 1.53, 8.89], [5.79, 2.28, 2.78], [9.92, 2.12, 9.57], [6.34, 4.79, 7.74], [5.45, 11.45, 9.0], [0.6, 9.42, 6.43], [7.79, 10.87, 7.82], [9.91, 8.71, 2.7], [2.86, 10.22, 4.83], [11.1, 11.98, 10.85], [7.78, 7.22, 2.13], [3.54, 2.6, 0.12], [5.15, 10.45, 6.3], [10.33, 2.02, 0.05], [10.45, 9.71, 5.55], [7.9, 4.31, 10.59], [2.1, 12.12, 0.68], [5.92, 1.35, 7.37]], "Zr": [[4.37, 10.07, 11.02], [10.96, 10.82, 8.29], [0.54, 7.54, 8.89], [8.2, 6.08, 5.04], [1.64, 12.09, 6.88], [0.71, 6.28, 11.72], [0.8, 2.16, 11.81], [7.18, 3.23, 5.32], [1.73, 8.8, 0.75], [6.1, 8.2, 8.83], [4.87, 5.41, 11.66], [2.56, 2.67, 2.53], [10.78, 1.51, 2.74], [3.01, 2.67, 7.19], [0.36, 4.55, 7.54], [3.04, 0.73, 9.74], [12.09, 4.12, 1.72], [3.02, 6.03, 2.08], [1.14, 1.76, 4.54], [4.18, 4.22, 4.63], [9.26, 11.37, 3.9], [3.19, 9.44, 8.02], [7.96, 10.23, 10.75], [0.85, 8.22, 3.61], [5.42, 8.0, 0.7], [6.99, 10.2, 2.05], [0.33, 11.18, 3.16], [2.18, 3.91, 9.9], [2.15, 7.11, 6.15], [8.67, 3.87, 1.96], [5.32, 6.93, 6.07], [7.44, 1.0, 10.33], [11.16, 4.39, 10.4], [8.87, 1.29, 7.19], [9.83, 6.18, 0.31], [3.11, 7.69, 10.56], [4.15, 0.8, 4.75], [9.31, 8.07, 8.4], [9.86, 11.14, 1.05], [11.14, 6.9, 6.16], [1.27, 10.41, 10.26], [9.23, 4.55, 7.73], [7.66, 8.9, 5.54], [3.76, 5.78, 8.35], [10.87, 8.89, 11.53], [1.09, 4.98, 4.33], [3.78, 10.41, 2.13], [7.01, 0.12, 4.82], [5.28, 0.19, 0.16], [5.01, 8.24, 3.72], [10.65, 6.13, 3.23], [5.16, 2.99, 9.79], [10.53, 3.52, 5.15], [6.08, 5.38, 2.68]]}}, "density": {"method": "The volume that VASP's r²SCAN gave after the learned potential's quench.", "known_error": "Against 31 measured amorphous metals it was 3% high on average, and its root-mean-square error in a change was 9%.", "g_per_cm3": 6.63}, "resistivity": {"method": "Calculated by the Kubo–Greenwood formula, in r²SCAN without spin, by our plane-wave PAW DFT code, at 500 eV on a shifted 3×3×3 mesh. The formula's delta function is broadened to a half-width of 0.1 eV at 1/e of its height. The conductivity is averaged over the axes. The structure is VASP's relaxed one, with no thermal motion, so the temperature enters only by the Fermi function. Spin–orbit coupling, localisation beyond the cell, and a real sample's impurities, voids and surfaces are left out.", "known_error": "It narrowly missed our bar on 93 measured amorphous metals with under 40% of Mn, Fe and Co. It was about 10% low on average, and the root-mean-square error of the logarithm was 26% (32% among films), against 53% for one constant. By a split made afterwards, the 71 that are based on transition metals give 21% against 28%, with 83% of clearly different pairs in the right order, where our bar is 85%. All ten that measure over 300 µΩ cm came out at 0.4 to 0.7 of that. Only one of the 93 held nitrogen, and none was a boride or phosphide of an early transition metal.", "cautions": ["Some of these results are doubtful; see the notes after them."], "at_300_k_microohm_cm": 168.0, "at_other_broadenings_microohm_cm": {"0.05 eV": 180.0, "0.2 eV": 164.0, "0.4 eV": 158.0}, "notes_on_the_results": {"cautions": ["In this cell, the program found no broadening at which the conductivity is level at 300 K.", "Among the checked alloys that were calculated at 100 to 200 µΩ cm, one constant did as well as this method (22%), so a small difference from another such alloy may not be real."]}}, "density_of_states": {"method": "Our sums over the same levels, in r²SCAN without spin, by our plane-wave PAW DFT code, each broadened by exp(−x²/s²) with s = 0.15 eV, and counting both spins.", "known_error": "It wasn't checked against measurements. A measured Sommerfeld coefficient is larger than the bare one, by the electrons' coupling to vibrations and spins.", "at_the_fermi_level_per_ev_and_atom": 0.78}, "run_times": ["r²SCAN ground state and Kubo–Greenwood sums in our DFT code (102 atoms): 267 s on 16 vCPUs (AMD EPYC)."]}